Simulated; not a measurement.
{"formula": "InLaO3", "space_group": "Ia-3", "property": "random alloy", "of": {"alloy": "(In1-xLax)2O3", "x": 0.5}, "method": {"name": "r²SCAN on a special quasirandom cell of 120 atoms, at 0 K and without the entropy of mixing; the gap is HSE06's without spin–orbit coupling, self-consistent on one k-point, plus what a dense mesh adds in the end members, and with degenerate band edges averaged", "program": "The DFT code, and icet 4.0 for the arrangement", "known_error": "In our tests on 31 oxides and halides of Zn, Cd, Ga, In, Ge, Sn or Sb, HSE06's gap was nearly always narrower than the measured one, by 0.55 eV on average."}, "notes": ["The distances are means over each shared site's 6 nearest atoms in the structure that is given, and leave out any bond that the cell has formed since.", "In is spread evenly over 2 kinds of site, though real atoms may prefer one.", "The formation energy is relative to double hcp La, tetragonal In and O₂ molecules."], "caution": "Some of these results are doubtful; see the notes after them.", "structure": {"cell": {"a": 10.759}, "sites": [[{"In": 0.5, "La": 0.5}, "8a", 0, 0, 0], [{"In": 0.5, "La": 0.5}, "24d", 0.2779, 0, 0.25], ["O", "48e", 0.0991, 0.1432, 0.6272]], "relaxed_in": "r²SCAN", "starting_structure": "one between the relaxed In2O3 and La2O3, both begun in the structure of In2O3, which is a measured one from the Crystallography Open Database"}, "values": {"band_gap_eV": 3.39, "band_gap_with_spin_orbit_eV": 3.38, "gap_type": null, "bowing_at_this_x_eV": null, "end_members_gaps_in_this_structure_eV": {"In2O3": 2.6, "La2O3": 4.92}, "mixing_energy_meV_per_atom": 84.2, "interaction_parameter_eV_per_shared_site": 0.842, "formation_energy_eV_per_atom": -2.681, "density_g_per_cm3": 6.44, "volume_Å3_per_atom": 15.57, "volume_above_vegards_law_percent": -0.3, "mean_lengths_of_the_given_structures_bonds_Å": {"In–O": 2.24, "La–O": 2.42}}, "ground_state": {"method": "r²SCAN", "program": "dft", "energy_above_hull_meV_per_atom": 117}, "notes_on_the_results": {"notes": ["The cell didn't keep the structure that is given, since its atoms moved up to 0.9 Å from their sites, so its values are those of a distorted form.", "The valence top has only 34% of its weight at H, unlike an end member's, so the gap counts as neither direct nor indirect. It may be narrower in a larger cell.", "The bowing has no value, since a band edge is unlike the end members'. Taken as they stand, the gaps would give 1.78 eV.", "That figure is of the gap from H to Γ, which is 2.74 eV in In2O3 and 4.92 in La2O3.", "Among measured and predicted phases the hull is of LaInO3 (Pnma), and lies 33 meV per atom below the end members in this structure, from which the mixing energy is taken.", "The structure is the supercell's average, in In2O3's symmetry, and the atoms lie up to 0.94 Å from its sites. A learned potential took the relaxation's first steps, and DFT finished it.", "The crystal lies 117 meV per atom above another structure of this formula, a measured one (COD 2013696) in space group Pnma. That structure has a formation energy of −2.798 eV per atom and 14.1 Å³ per atom, and is listed with 20 atoms in its primitive cell. On its own mesh of k-points, that structure's gap is 3.5 eV in r²SCAN."]}, "run_times": {"this_property": ["The learned potential PET-MAD, first guess at the structure, which DFT may not use, 2 runs (40 atoms): 12 to 16 s each on 4 vCPUs (Intel Xeon).", "r²SCAN single point, 4 runs (40 atoms): from 15 s (24 k-points) to 81 s (2×2×2 k-mesh, spin-polarised) on 4 vCPUs, summing to 2.7 min.", "r²SCAN single point (40 atoms, 5×5×5 k-mesh): 3 s on one H100 GPU.", "r²SCAN single point, 2 runs (40 atoms): 10 s (4×4×4 k-mesh) and 31 s (3×3×3 k-mesh, spin-polarised) on 16 vCPUs.", "r²SCAN relaxation (40 atoms, 3×3×3 k-mesh, 6 steps): 6 s on one H100 GPU.", "r²SCAN relaxation, 4 runs: from 10 s (40 atoms, 2×2×2 k-mesh, 2 steps) to 31 min (120 atoms, 2×2×2 k-mesh, 8 steps) on 16 vCPUs (AMD EPYC), summing to 34 min.", "r²SCAN single point with band energies (40 atoms, 3×3×3 k-mesh, bands at 25 k-points): 3 s on one H100 GPU.", "r²SCAN single point with band energies, 3 runs (40 atoms): from 14 s (3×3×3 k-mesh, bands at 2 k-points) to 2.5 min (3 k-points, bands at 3 k-points) on 4 vCPUs (Intel Xeon), summing to 3.9 min.", "r²SCAN single point with band energies, 4 runs: from 11 s (40 atoms, 3×3×3 k-mesh, bands at 14 k-points) to 5.8 min (120 atoms, 1 k-point, bands at 14 k-points) on 16 vCPUs, summing to 6.9 min.", "The learned potential PET-MAD, relaxations of the shaken end members, with the choice of their supercell (120 atoms): 73 s on 4 vCPUs (Intel Xeon).", "HSE06 single point with band energies (40 atoms, 3×3×3 k-mesh, bands at 3 k-points): 6.0 min on 32 vCPUs (Intel Xeon).", "HSE06 single point with band energies, 3 runs (40 atoms, bands at 3 k-points): from 1.9 min to 5.2 min (both of those: 3 k-points) on 16 vCPUs (Intel Xeon), summing to 11 min.", "icet and the learned potential PET-MAD, search for a special quasirandom structure, and its relaxation to start DFT from (120 atoms): 87 s on 4 vCPUs (Intel Xeon).", "r²SCAN+SOC single point with band energies, 2 runs (40 atoms, 3 k-points, bands at 3 k-points): 5.1 to 34 min each on 4 vCPUs (Intel Xeon).", "HSE06 single point with unfolded bands, 2 runs (120 atoms, 1 k-point): 42 min (bands at 2 k-points) and 47 min (bands at 1 k-point) on 16 vCPUs.", "Together these used 44 vCPU-hours and 11 s of an H100.", "Its runs, timed or not, include those on its pure end members."]}}